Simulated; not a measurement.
{"formula": "KInH", "space_group": "R-3m", "property": "band gap", "method": {"name": "HSE06, without phonons or spin–orbit coupling, but for the values that name the coupling", "program": "dft", "known_error": "In our tests HSE06 closed several narrow gaps, of up to 0.3 eV, and an optical one of 0.75 eV. A zero can also be false where the real crystal has a lower symmetry."}, "notes": ["The change that spin–orbit coupling makes to the gap is from HSE06 made self-consistent with it."], "caution": "The crystal's structure or ground state is in some doubt; see the notes after the results.", "structure": {"cell": {"a": 5.085, "c": 20.745}, "sites": [["K", "6c", 0, 0, 0.1002], ["In", "6c", 0, 0, 0.3234], ["H", "6c", 0, 0, 0.231]], "relaxed_in": "r²SCAN+rVV10", "starting_structure": "a guess, made by putting other elements into another crystal's structure, and relaxing or resizing it with learned potentials"}, "values": {"band_gap_eV": 0.0, "band_gap_with_spin_orbit_eV": 0.0}, "ground_state": {"method": "r²SCAN+rVV10", "program": "dft", "energy_above_hull_meV_per_atom": 0, "band_gap_eV": 0.0, "magnetic_order": "none"}, "notes_on_the_results": {"notes": ["The valence and conduction bands overlap, by at least 0.03 eV.", "With the coupling, the valence and conduction bands overlap, by at least 0.03 eV.", "The remaining notes are on the crystal's structure and ground state.", "The ground state's bands, in r²SCAN+rVV10, touch or overlap only slightly, and that functional can close a real gap."]}, "run_times": {"this_property": ["HSE06 single point with band energies (6 atoms, 108 k-points, bands at 3 k-points): 14 s on 16 vCPUs (Intel Xeon).", "r²SCAN+SOC single point with band energies (6 atoms, 196 k-points, with a search for the band edges over many further k-points): 6 s on 16 vCPUs (Intel Xeon).", "HSE06+SOC single point with band energies (6 atoms, 108 k-points, bands at 1 k-point): 97 s on 16 vCPUs (Intel Xeon).", "r²SCAN single point, 2 runs (6 atoms): 6 s (108 k-points) and 10 s (675 k-points) on 4 vCPUs (Intel Xeon).", "r²SCAN single point with band energies, 2 runs (6 atoms, 320 k-points): 6 s (bands at 6 k-points) and 15 s (bands at 165 k-points) on 4 vCPUs (Intel Xeon).", "r²SCAN single point with band energies (6 atoms, 320 k-points, bands at 529 k-points): 11 s on 16 vCPUs (Intel Xeon).", "Together these used 37 vCPU-minutes."]}}